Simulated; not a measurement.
{"formula": "ScTi2N2", "space_group": "Immm", "property": "orbital make-up of the electronic states", "method": {"name": "r²SCAN, with Löwdin's projections of the states", "program": "our DFT code", "known_error": "In our tests on 61 crystals, our DFT code and VASP agreed within 0.05 eV on a centre and 1 point on a share nine times in ten, but another choice of orbitals often changes a share by 10 to 60% of itself, and typically moves a centre by 0.1 eV, or by 0.3 for an early metal's d and 0.7 for a metal's p."}, "notes": ["Our DFT code projects the states on free atoms' orbitals, made orthogonal by Löwdin's method, and our own script averages over energy, so counts and shares are approximate.", "A shell's centre is the mean energy of the middle 80% of its filled states, over all its element's atoms, and its marks are the means around their 10% and 90% points. Its count includes its share of the bonds, so a formally empty shell has one too.", "What a shell has below the lowest energy that is counted, as in the 2s bands of N, O and F, is left out, so its count can be short.", "Energies are from the Fermi level, and states are counted down to −12 eV. A shell may have gaps between its marks, so its centre is a mean and needn't be a level. Weight in a distant band can pull a mark far out, and the centre too.", "Densities of states are of both spins, and are converged to about 5%, except beside narrow peaks and in dips. Those at the Fermi level are averaged over about 0.1 eV, so beside a steep edge they take in its tail.", "The rest of the states lies in shells that aren't named, such as most elements' outer s, or in no orbital, as between the atoms. Most metals' empty p shells aren't projected on, so their neighbours' counts and shares take in part of that weight.", "The d shell of Sc is wide enough to take in part of the neighbours' states, so its weight in the filled states and at the Fermi level can be too high."], "structure": {"cell": {"a": 3.111, "b": 4.126, "c": 9.604}, "sites": [["Sc", "2a", 0, 0, 0], ["Ti", "4i", 0, 0, 0.3107], ["N", "4j", 0.5, 0, 0.1678]], "relaxed_in": "r²SCAN", "starting_structure": "a calculated one from the Alexandria database"}, "values": {"filled_shells": {"Sc 3d": {"electrons_per_atom": 1.8, "centre_eV": -2.2, "lower_mark_eV": -5.6, "upper_mark_eV": -0.3}, "Ti 3d": {"electrons_per_atom": 2.6, "centre_eV": -2.58, "lower_mark_eV": -5.8, "upper_mark_eV": -0.3}, "N 2p": {"electrons_per_atom": 4.2, "centre_eV": -4.95, "lower_mark_eV": -6.2, "upper_mark_eV": -4.0}}, "states_at_the_fermi_level_per_eV_per_atom": 0.51, "mean_states_per_eV_per_atom_in_ranges_from_the_fermi_level": {"−1.5 to 0 eV": 0.59, "−0.3 to 0 eV": 0.59, "0 to 0.3 eV": 0.45, "0 to 1.5 eV": 0.46}, "shares_at_the_fermi_level_percent": {"Ti 3d": 72, "Sc 3d": 19, "N 2p": 5, "the rest": 4}, "states_at_the_fermi_level_per_eV_per_atom_of_its_element": {"Sc 3d": 0.48, "Ti 3d": 0.92, "N 2p": 0.061}}, "ground_state": {"method": "r²SCAN", "program": "our DFT code", "energy_above_hull_meV_per_atom": 49, "magnetic_order": "none"}, "notes_on_the_results": {"notes": ["Within 1.5 eV of the Fermi level the density of states, per eV and atom and averaged over about 0.1 eV, is highest (0.78) at the upper end of that range. Within 1.5 eV of the Fermi level it is lowest (0.36) at +0.75 eV."]}, "run_times": {"this_property": ["Our DFT code, r²SCAN single point with density of states (5 atoms, 12×12×12 k-mesh, 22×22×22 k-mesh for the density of states): 13 s on 16 vCPUs (AMD EPYC)."]}}